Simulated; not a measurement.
{"material": "amorphous SiO₂/largely crystalline HfO₂ with an oxide layer of Te, at 10.9×10¹⁴ cations/cm²", "family": "thinner and thicker dipole layers between amorphous silica and largely crystalline hafnia", "design": {"dopant": "Te", "codopant": null, "share": 50, "cations": 12}, "added_cations_1e14_per_cm2": {"Te": 10.88}, "method": "Learned potentials made this structure. NEP89 quenched the two films, and PET-MAD relaxed them, and then, with every mass set to 25 u, melted the middle of the stack at 5000 K, held it at 3200 K for 4.5 ps, cooled it to 1400 K in 9 ps and then to 100 K, and relaxed it. r²SCAN at 500 eV (PAW, Γ point, dipole correction) then relaxed it for up to 12 steps, towards 0.12 eV/Å. Atoms tagged 0 stayed where the potentials put them, and those tagged 2 moved as one body. The undoped stacks' and crystalline oxides' values were calculated beforehand in the DFT code, with the same PAW files. A threshold shift is the vacuum step of a blank, which is the same stack with a layer of HfO₂, less this stack's. The blank's layer has as many cations as this one. What HSE06 adds to the blank is taken from a blank with eight. No cell was tested for whether bonds still join the silica to the hafnia.", "check_against_measurements": "At this dose the method failed its check. With La, Al and Y, mean shifts from the blank were 0.37 V off, where predicting no shift gives 0.29, though the three came out in the measured order. From the stack with no layer, which wasn't the check's zero, they were 0.20 V off. The measured values were interpolated or scaled from other doses, and the other elements and quantities are unchecked at this one. No measured shift was compared for Te.", "limits": "There is no silicon channel, gate metal or fixed charge, and the layer was put at the interface by hand. The potentials have no explicit long-range electrostatics. PET-MAD's energies favour large dipoles more than r²SCAN's do, so it probably exaggerates differences between layers. The slab's free faces can set its gap. The melt's height is fixed by an assumed volume for each oxide, which the added thickness mostly repeats.", "note": "This is one small glass. Its step scatters from glass to glass by 0.6 to 1.2 V, depending on the layer, so only the mean of many is a prediction. A state's shares are as the DFT code divides it among the atoms, and another division would give other shares.", "zero_of_the_shifts": "The blank only adds HfO₂ to HfO₂, which should shift nothing, yet its vacuum step lies 0.41 ± 0.05 V from that of the stack with no layer, for an unknown cause. So the zero of these shifts is unsure by about that much, and those from the blank were mostly more negative than the measured ones.", "threshold_shift_of_all_cells_V": {"mean": -0.941, "standard_error": 0.08, "cells": 128, "mean_from_the_stack_with_no_layer": -0.531}, "r2SCAN": {"vacuum_step_hafnia_less_silica_eV": -0.279, "slab_gap_eV": 2.557, "highest_filled_state_shares": {"O": 0.93, "Si": 0.0, "Hf": 0.06, "Te": 0.01}, "lowest_empty_state_shares": {"O": 0.46, "Si": 0.02, "Hf": 0.02, "Te": 0.5}, "threshold_shift_V": -1.435, "largest_force_left_eV_per_angstrom": 0.116, "dopants": {"Te": {"effective_coordination_number": 3.29, "oxygen_bond_angstrom": 1.929, "share_of_its_oxygens_on_Si": 0.24, "share_of_its_oxygens_on_Hf": 0.52}}, "Si_O_Si_bridges": 43, "oxygens_on_one_Si": 10, "O_O_bonds": 0}, "structure_from_the_learned_potentials": {"cell_angstrom": [10.5, 10.5, 32.0], "elements": "O Si Si O O Si Si O O Si O O O O O O Si Si O O O O O Si O O O O O Si O O Si Si Si O O O O O Si O Si O O Si O Si O O O O O O Si Si Si O Si O Si O O O O O Si Si Si O O O O O O O Hf O O Hf Hf O Hf O Hf O O Hf O O O Hf O O Hf O Hf O O Hf O O O O Hf O O O Hf Hf O O O Hf O Hf O Hf O O O Hf O Hf O Hf O O O Hf O O Hf O O Hf O Hf O O O Hf O O Te O O O O O Te Te O Te O O O O Te O O Te O O Te Te O O O O O Te Te O Te O O O Te O", "tags": "011101101001001000001100111100000101100011010011010001100011010011011000122121121211212112122221111211222212211222212111211221121211122122112122111111111111111111111111111111111111", "positions_angstrom": [[3.617, 1.126, 7.477], [10.345, 0.929, 11.691], [6.589, 10.114, 11.294], [7.355, 0.197, 9.958], [2.63, 7.328, 5.65], [6.894, 5.32, 11.697], [2.759, 1.41, 11.525], [6.095, 4.151, 5.887], [0.102, 5.493, 13.366], [1.507, 3.139, 6.273], [9.418, 0.23, 6.104], [1.954, 8.266, 10.105], [2.141, 4.634, 6.034], [0.182, 6.115, 6.096], [6.031, 2.608, 10.125], [10.441, 2.784, 5.941], [6.279, 2.517, 6.078], [1.749, 6.162, 6.426], [7.219, 9.412, 6.956], [8.988, 1.961, 8.027], [3.064, 10.442, 12.072], [0.214, 9.967, 11.132], [2.459, 2.173, 5.376], [8.832, 9.543, 7.057], [1.349, 8.461, 12.83], [7.161, 5.912, 13.168], [8.288, 5.417, 10.861], [7.552, 5.199, 18.311], [9.32, 8.074, 6.661], [2.61, 7.685, 8.746], [4.846, 8.746, 6.417], [6.202, 2.205, 7.676], [6.778, 5.261, 6.878], [8.459, 10.18, 13.689], [9.443, 6.507, 7.032], [9.511, 1.56, 10.464], [5.976, 0.962, 12.045], [1.699, 2.822, 7.868], [9.465, 6.393, 8.664], [7.808, 2.2, 5.626], [7.38, 3.605, 17.897], [5.801, 6.229, 10.868], [3.26, 8.761, 6.194], [10.115, 7.432, 11.042], [5.09, 1.649, 5.361], [9.194, 1.832, 6.402], [2.808, 1.524, 9.911], [0.85, 8.496, 11.257], [9.324, 9.931, 8.555], [7.458, 0.002, 14.881], [3.969, 6.852, 9.06], [2.619, 8.9, 7.671], [6.53, 4.688, 8.378], [9.564, 9.067, 14.244], [5.527, 2.475, 11.635], [3.077, 2.262, 8.504], [6.088, 8.315, 7.323], [6.265, 6.781, 6.833], [9.675, 6.056, 10.237], [1.21, 1.793, 11.977], [3.602, 1.123, 5.846], [3.922, 2.523, 11.984], [8.343, 5.433, 6.533], [1.749, 6.509, 8.034], [7.67, 9.527, 12.385], [5.461, 8.86, 11.167], [5.746, 3.326, 8.755], [8.742, 0.814, 9.24], [5.211, 7.53, 10.09], [5.972, 8.356, 8.956], [3.092, 10.142, 5.343], [4.138, 3.494, 8.604], [8.895, 2.979, 18.048], [0.226, 7.961, 24.633], [0.275, 9.712, 26.588], [6.571, 9.72, 23.085], [1.641, 9.71, 25.113], [4.225, 7.78, 20.878], [1.63, 7.896, 21.028], [6.89, 2.703, 25.132], [4.975, 1.115, 18.971], [5.478, 0.958, 24.643], [6.746, 9.309, 16.477], [9.641, 8.433, 20.803], [9.481, 4.454, 26.224], [4.077, 9.745, 22.532], [8.333, 9.708, 26.653], [0.023, 4.584, 22.463], [1.023, 9.703, 22.945], [8.001, 4.453, 24.845], [9.474, 6.208, 22.543], [6.89, 6.204, 25.131], [3.076, 9.708, 26.647], [8.335, 6.208, 26.653], [1.64, 2.709, 25.11], [9.338, 4.28, 20.515], [5.536, 7.938, 22.503], [6.718, 2.555, 22.957], [6.926, 8.307, 20.958], [6.893, 9.705, 25.127], [8.57, 9.055, 17.231], [5.075, 8.47, 15.433], [5.52, 2.704, 26.604], [5.474, 4.453, 24.645], [1.639, 6.21, 25.113], [2.756, 7.961, 24.829], [1.893, 8.584, 15.514], [8.004, 7.955, 24.84], [9.48, 7.956, 26.223], [5.34, 4.582, 22.546], [8.916, 0.233, 21.915], [5.475, 7.949, 24.644], [8.334, 2.703, 26.657], [9.482, 0.957, 26.222], [5.52, 6.202, 26.604], [0.158, 7.804, 22.456], [0.224, 4.459, 24.632], [0.288, 1.053, 22.402], [2.819, 6.345, 18.977], [5.932, 0.813, 20.693], [0.277, 2.71, 26.589], [2.864, 9.502, 20.968], [9.335, 2.862, 22.656], [4.223, 4.458, 26.225], [5.519, 9.706, 26.594], [2.788, 2.856, 21.182], [1.483, 6.171, 22.93], [2.758, 0.958, 24.827], [2.073, 0.884, 21.308], [4.223, 7.957, 26.225], [4.222, 2.6, 22.537], [4.133, 6.238, 22.838], [5.348, 0.81, 22.598], [2.754, 4.462, 24.829], [0.276, 6.208, 26.59], [2.875, 6.242, 21.266], [0.229, 0.963, 24.631], [4.224, 0.956, 26.224], [6.827, 4.37, 21.171], [1.376, 2.771, 22.937], [8.007, 0.956, 24.837], [10.271, 8.786, 16.375], [3.077, 2.709, 26.64], [3.077, 6.211, 26.645], [2.76, 9.369, 13.845], [5.804, 0.203, 17.405], [7.406, 7.634, 14.932], [5.26, 5.682, 15.212], [7.068, 3.624, 16.251], [4.049, 4.593, 20.916], [0.85, 1.735, 15.426], [5.728, 7.232, 14.124], [6.25, 3.85, 12.173], [6.183, 6.334, 19.065], [10.475, 1.869, 20.216], [0.375, 4.996, 10.514], [1.531, 2.51, 16.922], [6.239, 7.716, 17.863], [9.25, 7.018, 13.882], [6.321, 2.726, 18.662], [3.646, 10.089, 19.294], [8.236, 9.603, 20.494], [9.93, 6.876, 15.593], [2.653, 5.989, 16.486], [3.183, 4.67, 17.877], [10.423, 3.417, 19.188], [4.076, 3.436, 16.299], [2.297, 0.63, 14.544], [6.585, 6.239, 23.034], [3.501, 2.432, 19.371], [2.649, 6.193, 11.988], [2.736, 7.755, 17.351], [7.887, 2.807, 21.343], [0.969, 8.109, 17.87], [1.454, 4.849, 12.174], [5.015, 5.213, 17.935], [9.426, 0.873, 13.048], [1.458, 4.477, 20.91], [5.513, 3.773, 15.184], [0.028, 0.282, 16.237]]}, "structure_after_r2SCAN": {"cell_angstrom": [10.5, 10.5, 32.0], "elements": "O Si Si O O Si Si O O Si O O O O O O Si Si O O O O O Si O O O O O Si O O Si Si Si O O O O O Si O Si O O Si O Si O O O O O O Si Si Si O Si O Si O O O O O Si Si Si O O O O O O O Hf O O Hf Hf O Hf O Hf O O Hf O O O Hf O O Hf O Hf O O Hf O O O O Hf O O O Hf Hf O O O Hf O Hf O Hf O O O Hf O Hf O Hf O O O Hf O O Hf O O Hf O Hf O O O Hf O O Te O O O O O Te Te O Te O O O O Te O O Te O O Te Te O O O O O Te Te O Te O O O Te O", "tags": "011101101001001000001100111100000101100011010011010001100011010011011000122121121211212112122221111211222212211222212111211221121211122122112122111111111111111111111111111111111111", "positions_angstrom": [[3.617, 1.126, 7.477], [10.383, 0.99, 11.642], [6.598, 10.153, 11.296], [7.362, 0.22, 9.953], [2.63, 7.328, 5.65], [6.893, 5.386, 11.738], [2.786, 1.444, 11.511], [6.095, 4.151, 5.887], [0.135, 5.644, 13.409], [1.507, 3.139, 6.273], [9.418, 0.23, 6.104], [1.958, 8.288, 10.089], [2.141, 4.634, 6.034], [0.182, 6.115, 6.096], [6.04, 2.63, 10.129], [10.441, 2.784, 5.941], [6.279, 2.517, 6.078], [1.749, 6.162, 6.426], [7.219, 9.412, 6.956], [8.988, 1.961, 8.027], [3.073, 10.465, 12.023], [0.232, 10.018, 11.1], [2.459, 2.173, 5.376], [8.832, 9.543, 7.057], [1.359, 8.517, 12.804], [7.127, 5.993, 13.207], [8.279, 5.496, 10.889], [7.74, 5.782, 18.222], [9.32, 8.074, 6.661], [2.61, 7.685, 8.746], [4.846, 8.746, 6.417], [6.202, 2.205, 7.676], [6.778, 5.261, 6.878], [8.509, 10.31, 13.648], [9.443, 6.507, 7.032], [9.523, 1.598, 10.425], [5.999, 1.003, 12.048], [1.699, 2.822, 7.868], [9.465, 6.393, 8.664], [7.808, 2.2, 5.626], [7.653, 4.19, 17.777], [5.785, 6.262, 10.888], [3.26, 8.761, 6.194], [10.118, 7.485, 11.021], [5.09, 1.649, 5.361], [9.194, 1.832, 6.402], [2.836, 1.524, 9.898], [0.858, 8.542, 11.239], [9.324, 9.931, 8.555], [7.538, 0.231, 14.824], [3.969, 6.852, 9.06], [2.619, 8.9, 7.671], [6.53, 4.688, 8.378], [9.618, 9.211, 14.225], [5.547, 2.516, 11.645], [3.077, 2.262, 8.504], [6.088, 8.315, 7.323], [6.265, 6.781, 6.833], [9.671, 6.095, 10.25], [1.24, 1.856, 11.921], [3.602, 1.123, 5.846], [3.939, 2.558, 11.974], [8.343, 5.433, 6.533], [1.749, 6.509, 8.034], [7.697, 9.592, 12.387], [5.478, 8.896, 11.161], [5.746, 3.326, 8.755], [8.746, 0.82, 9.234], [5.205, 7.553, 10.1], [5.972, 8.356, 8.956], [3.092, 10.142, 5.343], [4.138, 3.494, 8.604], [9.177, 3.616, 17.945], [0.474, 8.634, 24.513], [0.523, 10.386, 26.468], [6.83, 10.392, 22.952], [1.889, 10.384, 24.993], [4.433, 8.442, 20.769], [1.842, 8.538, 20.884], [7.138, 3.377, 25.012], [5.205, 1.719, 18.854], [5.726, 1.632, 24.523], [6.799, 9.669, 16.477], [9.841, 9.092, 20.695], [9.729, 5.128, 26.104], [4.316, 10.404, 22.439], [8.581, 10.382, 26.533], [0.254, 5.257, 22.362], [1.276, 10.364, 22.793], [8.249, 5.127, 24.725], [9.712, 6.877, 22.447], [7.137, 6.878, 25.011], [3.324, 10.382, 26.528], [8.583, 6.881, 26.533], [1.888, 3.383, 24.99], [9.584, 4.973, 20.395], [5.776, 8.606, 22.379], [6.973, 3.196, 22.823], [7.142, 8.99, 20.815], [7.141, 10.379, 25.007], [8.611, 9.323, 17.23], [5.18, 8.816, 15.356], [5.767, 3.377, 26.484], [5.722, 5.127, 24.525], [1.887, 6.884, 24.993], [3.004, 8.634, 24.709], [1.871, 8.788, 15.456], [8.252, 8.629, 24.72], [9.728, 8.63, 26.103], [5.588, 5.26, 22.445], [9.174, 0.912, 21.762], [5.723, 8.623, 24.525], [8.582, 3.377, 26.537], [9.73, 1.631, 26.102], [5.768, 6.876, 26.484], [0.386, 8.468, 22.338], [0.472, 5.133, 24.512], [0.534, 1.722, 22.287], [3.061, 6.801, 18.908], [6.158, 1.464, 20.572], [0.525, 3.383, 26.469], [3.075, 10.156, 20.898], [9.559, 3.536, 22.534], [4.471, 5.131, 26.106], [5.767, 10.38, 26.474], [3.023, 3.517, 21.12], [1.718, 6.843, 22.81], [3.006, 1.632, 24.707], [2.332, 1.564, 21.219], [4.471, 8.63, 26.106], [4.465, 3.254, 22.444], [4.375, 6.908, 22.735], [5.58, 1.46, 22.491], [3.002, 5.136, 24.709], [0.524, 6.881, 26.47], [3.105, 6.901, 21.171], [0.477, 1.637, 24.511], [4.472, 1.63, 26.104], [7.06, 4.999, 21.048], [1.615, 3.451, 22.817], [8.254, 1.63, 24.717], [10.311, 8.991, 16.398], [3.325, 3.383, 26.52], [3.325, 6.884, 26.525], [2.749, 9.456, 13.813], [5.996, 0.669, 17.346], [7.48, 7.83, 14.917], [5.286, 6.021, 15.201], [7.35, 4.231, 16.126], [4.286, 5.246, 20.844], [0.951, 1.877, 15.377], [5.801, 7.527, 14.106], [6.279, 3.893, 12.168], [6.322, 6.786, 19.03], [10.78, 2.583, 20.11], [0.357, 5.029, 10.563], [1.83, 2.671, 16.729], [6.191, 8.141, 17.808], [9.279, 7.174, 13.938], [6.603, 3.256, 18.487], [3.836, 10.785, 19.239], [8.46, 10.265, 20.373], [9.957, 7.045, 15.633], [2.872, 6.398, 16.438], [3.405, 5.019, 17.838], [10.669, 4.124, 19.1], [4.377, 3.775, 16.378], [2.301, 0.748, 14.416], [6.83, 6.914, 22.893], [3.77, 3.144, 19.252], [2.624, 6.23, 11.966], [2.822, 8.094, 17.343], [8.122, 3.447, 21.232], [1.026, 8.293, 17.845], [1.423, 4.916, 12.224], [5.209, 5.598, 17.961], [9.468, 0.981, 12.993], [1.694, 5.129, 20.798], [5.729, 4.167, 15.171], [0.136, 0.479, 16.284]]}, "run_times": ["melt and quench of 2 cells with the learned potential PET-MAD, 64 runs (180 atoms): 2,871 to 10,060 s each on 4 vCPUs (AMD EPYC, Intel Xeon).", "r²SCAN relaxation, 128 runs (180 atoms): 181 to 1,734 s each on 16 vCPUs (AMD EPYC, Intel Xeon).", "HSE06 single point, 4 runs (180 atoms): 1,315 to 2,470 s each on 16 vCPUs (Intel Xeon)."]}